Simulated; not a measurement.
{"formula": "BaAu5", "space_group": "R32", "property": "relaxed structure and formation energy", "method": {"name": "r²SCAN", "program": "our DFT code", "known_error": "On alloys and other crystals with few anions or none in our tests, it missed measured formation enthalpies by 0.05 eV per atom and volumes by 1.5% on average. Its competing phases and elements may have used any of our builds. Put on one zero, their energies agreed within 0.13 meV per atom in nine of ten, but about one magnetic run in fifty ended in another state."}, "notes": ["The values with spin–orbit coupling rest on a further run, with no atom moved. All the others leave it out. In our tests on six compounds, our DFT code and VASP differed by 0.01 eV per atom on average in the coupling's effect on the formation energy.", "The hull is built from a list of measured and predicted phases of these elements, in the same method. Most of those were relaxed by a learned potential and then loosely by DFT, which in a few left the potential's cell as it was.", "In our tests the cohesive energies of 22 transition metals missed by 0.4 eV per atom on average, and a compound carries its elements' errors in proportion.", "The states at the Fermi level are averaged over about 0.1 eV.", "A label such as Au1 counts that element's sites, in the structure's order.", "The formation energy is relative to bcc Ba and fcc Au."], "caution": "Some of these results are doubtful; see the notes after them.", "values": {"formation_energy_eV_per_atom": -0.285, "energy_above_hull_meV_per_atom": 200, "cohesive_energy_eV_per_atom": 3.48, "band_gap_eV": 0.0, "states_at_fermi_level_per_eV_per_atom": 0.27, "unenhanced_sommerfeld_coefficient_mJ_per_K2_per_mol_of_atoms": 0.65, "density_g_per_cm3": 13.34, "volume_Å3_per_atom": 23.29, "magnetic_order": "none", "formation_energy_with_spin_orbit_eV_per_atom": -0.265, "band_gap_with_spin_orbit_eV": 0.0, "states_at_fermi_level_with_spin_orbit_per_eV_per_atom": 0.28, "dimensions_of_bonding": 3, "is_polar": false, "nearest_neighbours_Å": {"Au–Au": 2.78, "Ba–Au": 3.14}, "neighbours": {"Ba": "14 Au (6 at 3.14, 2 at 3.50 and 6 at 3.71 Å)", "Au1": "6 Au (3 at 2.85 and 3 at 2.95 Å) and 4 Ba (1 at 3.50 and 3 at 3.71 Å)", "Au2": "6 Au (2 at 2.78, 2 at 2.85 and 2 at 2.95 Å) and 2 Ba at 3.14 Å"}, "lowest_mixture_of_other_formulas": [{"formula": "Ba2Au17", "space_group": "R-3m", "share_of_atoms": 0.731, "formation_energy_eV_per_atom": -0.313, "structure_is_from": "Alexandria"}, {"formula": "BaAu2", "space_group": "P6/mmm", "share_of_atoms": 0.269, "formation_energy_eV_per_atom": -0.816, "structure_is_from": "the Materials Project"}], "energy_above_that_mixture_meV_per_atom": 163}, "measured": ["Measured on Au5Ba (P6/mmm): band gap 0 eV (a metal, no gap).", "Measured on BaAu5 (P6/mmm): volume 21.23 Å³/atom (diffraction)."], "structure": {"cell": {"a": 6.367, "c": 11.941}, "sites": [["Ba", "3a", 0, 0, 0], ["Au", "6c", 0, 0, 0.293], ["Au", "9e", 0.252, 0, 0.5]], "relaxed_in": "r²SCAN", "before_relaxation": {"source": "a guess, made by putting other elements into a known structure and scaling its cell", "space_group": "R32", "cell": {"a": 5.488, "c": 15.481}, "sites": [["Ba", "3a", 0, 0, 0], ["Au", "6c", 0, 0, 0.3314], ["Au", "9e", 0.3234, 0, 0.5]]}}, "notes_on_the_results": {"notes": ["DFT reaches this structure both by itself and after a learned potential has taken the relaxation's first steps. No distortion of lower symmetry was looked for, except any that an order of spins or orbitals brings, so the crystal may be unstable against one.", "The crystal's relaxation moved far from the starting structure.", "The crystal lies 200 meV per atom above another structure of this formula, a measured one (COD 1510547) in space group P6/mmm. That structure has a formation energy of −0.486 eV per atom and 22.3 Å³ per atom, and is listed with 6 atoms in its primitive cell. On its own mesh of k-points, that structure's gap is zero in r²SCAN.", "No lower state came from starting with parallel spins."]}, "run_times": {"relaxation_and_ground_state": ["The learned potential PET-MAD, first guess at the structure, which DFT may not use (6 atoms): 11 s on 4 vCPUs (AMD EPYC).", "Our DFT code, r²SCAN single point, 6 runs (6 atoms): from 14 s (80 k-points, spin-polarised) to 32 s (9×9×9 k-mesh) on 4 vCPUs (Intel Xeon), summing to 2.1 min.", "Our DFT code, r²SCAN relaxation, 3 runs (6 atoms): from 13 s (5×5×5 k-mesh, 2 steps) to 29 s (7×7×7 k-mesh, 5 steps) on 4 vCPUs (Intel Xeon), summing to 67 s.", "Our DFT code, r²SCAN relaxation (6 atoms, 9×9×9 k-mesh, 4 steps): 12 s on 16 vCPUs (AMD EPYC).", "Our DFT code, r²SCAN single point with band energies (6 atoms, 400 k-points, bands at 189 k-points): 48 s on 4 vCPUs (Intel Xeon).", "Our DFT code, r²SCAN single point with density of states (6 atoms, 175 k-points, 1,400-point k-mesh for the density of states): 33 s on 4 vCPUs (Intel Xeon).", "Our DFT code, r²SCAN+SOC single point with density of states (6 atoms, 175 k-points, 1,400-point k-mesh for the density of states): 22 s on 16 vCPUs (AMD EPYC).", "Together these used 28 vCPU-minutes."]}}